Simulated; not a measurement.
{"formula": "PtV2S6", "space_group": "C2/m", "property": "plasma frequency and Fermi velocity", "method": {"name": "r²SCAN+rVV10", "program": "The DFT code and BoltzTraP2 26.3.1", "known_error": "In our tests on 28 metals, its plasma frequencies missed the measured ones by 13% in the median and were mostly too high, most of all in the magnets Fe and FeSn, at 1.7 and 2.6 times the measured."}, "notes": ["BoltzTraP2 interpolated the bands from 992 irreducible k-points. The sums over the Fermi surface are at 300 K, without spin–orbit coupling. The plasma frequency is Drude's, unscreened. All electrons are taken to have one mean free path λ, which isn't calculated. Correlations that make electrons heavier are left out."], "structure": {"cell": {"a": 11.778, "b": 3.076, "c": 9.664, "beta": 115.46}, "sites": [["Pt", "2a", 0, 0, 0], ["V", "4i", 0.321, 0, 0.7063], ["S", "4i", 0.013, 0, 0.2473], ["S", "4i", 0.2179, 0, 0.1339], ["S", "4i", 0.3319, 0, 0.4554]], "relaxed_in": "r²SCAN+rVV10", "starting_structure": "a calculated one from the Alexandria database"}, "values": {"plasma_frequency_eV": 1.93, "rms_fermi_velocity_1e5_m_per_s": 3.76, "resistivity_times_mean_free_path_1e-16_ohm_m2": 53.2, "lowest_plasma_frequency_eV": 0.51, "highest_plasma_frequency_eV": 3.11, "resistivity_times_mean_free_path_along_best_axis_1e-16_ohm_m2": 22.2, "resistivity_times_mean_free_path_along_worst_axis_1e-16_ohm_m2": 492}, "ground_state": {"method": "r²SCAN+rVV10", "program": "dft", "energy_above_hull_meV_per_atom": 86, "magnetic_order": "none"}, "notes_on_the_results": {"notes": ["The plasma frequency is 3.11 eV along b, 1.10 at 5° from the normal to the ab plane and 0.51 at 5° from a, with a root mean square of 1.93. On their own k-mesh, these sums have 0.18 states per eV and atom at the Fermi level.", "The resistivity times λ is 22.2 × 10⁻¹⁶ Ω m² along b, 108 at 4° from the normal to the ab plane and 492 at 4° from a, with a harmonic mean of 53.2."]}, "run_times": {"this_property": ["r²SCAN+rVV10 single point with band energies, 5 runs (9 atoms, 300 k-points): from 8 s (bands at 137 k-points) to 17 s (bands at 992 k-points) on 16 vCPUs (AMD EPYC), summing to 57 s.", "BoltzTraP2, band interpolation and Boltzmann transport, 3 runs (9 atoms, 4 bands): from 3 s (137 irreducible k-points) to 5 s (992 irreducible k-points) on 4 vCPUs (AMD EPYC), summing to 11 s.", "Together these used 16 vCPU-minutes."]}}